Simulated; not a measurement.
{"formula": "Zr2RhZn", "space_group": "Amm2", "property": "plasma frequency and Fermi velocity", "method": {"name": "r²SCAN", "program": "The DFT code and BoltzTraP2 26.3.1", "known_error": "In our tests on 28 metals, its plasma frequencies missed the measured ones by 13% in the median and were mostly too high, most of all in the magnets Fe and FeSn, at 1.7 and 2.6 times the measured."}, "notes": ["BoltzTraP2 interpolated the bands from 478 irreducible k-points. The sums over the Fermi surface are at 300 K, without spin–orbit coupling. The plasma frequency is Drude's, unscreened. All electrons are taken to have one mean free path λ, which isn't calculated. Correlations that make electrons heavier are left out."], "values": {"plasma_frequency_eV": 2.65, "rms_fermi_velocity_1e5_m_per_s": 2.69, "resistivity_times_mean_free_path_1e-16_ohm_m2": 20.8, "lowest_plasma_frequency_eV": 1.52, "highest_plasma_frequency_eV": 3.55, "resistivity_times_mean_free_path_along_best_axis_1e-16_ohm_m2": 12.7, "resistivity_times_mean_free_path_along_worst_axis_1e-16_ohm_m2": 48.2}, "structure": {"cell": {"a": 4.199, "b": 3.411, "c": 10.336}, "sites": [["Zr", "2a", 0, 0, 0], ["Zr", "2b", 0.5, 0, 0.2904], ["Rh", "2a", 0, 0, 0.7347], ["Zn", "2b", 0.5, 0, 0.5682]], "relaxed_in": "r²SCAN", "starting_structure": "a calculated one from the Alexandria database"}, "ground_state": {"method": "r²SCAN", "program": "dft", "energy_above_hull_meV_per_atom": 48, "magnetic_order": "none"}, "notes_on_the_results": {"notes": ["The plasma frequency is 3.55 eV along b, 2.47 along c and 1.52 along a, with a root mean square of 2.65. On their own k-mesh, these sums have 0.68 states per eV and atom at the Fermi level.", "The resistivity times λ is 12.7 × 10⁻¹⁶ Ω m² along b, 22.3 along c and 48.2 along a, with a harmonic mean of 20.8."]}, "run_times": {"this_property": ["r²SCAN single point with band energies, 3 runs (4 atoms, 576 k-points): from 22 s (bands at 192 k-points) to 45 s (bands at 478 k-points) on 4 vCPUs (Intel Xeon), summing to 98 s.", "BoltzTraP2, band interpolation and Boltzmann transport, 2 runs (4 atoms, 4 bands): 5 s (192 irreducible k-points) and 5 s (478 irreducible k-points) on 4 vCPUs (AMD EPYC).", "Together these used 7.2 vCPU-minutes."]}}